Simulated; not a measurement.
{"formula": "BiHgF5", "space_group": "C2/c", "property": "orbital make-up of the electronic states", "method": {"name": "r²SCAN, with Löwdin's projections of the states", "program": "our DFT code", "known_error": "In our tests on 61 crystals, our DFT code and VASP agreed within 0.05 eV on a centre and 1 point on a share nine times in ten, but another choice of orbitals often changes a share by 10 to 60% of itself, and typically moves a centre by 0.1 eV, or by 0.3 for an early metal's d and 0.7 for a metal's p."}, "notes": ["Our DFT code projects the states on free atoms' orbitals, made orthogonal by Löwdin's method, and our own script averages over energy, so counts and shares are approximate.", "A shell's centre is the mean energy of the middle 80% of its filled states, over all its element's atoms, and its marks are the means around their 10% and 90% points. Its count includes its share of the bonds, so a formally empty shell has one too.", "What a shell has below the lowest energy that is counted, as in the 2s bands of N, O and F, is left out, so its count can be short.", "Energies are from the valence-band top, and states are counted down to −12 eV, or −17 for Bi 6s and Hg 5d. A shell may have gaps between its marks, so its centre is a mean and needn't be a level. Weight in a distant band can pull a mark far out, and the centre too.", "The shares of the highest filled and the lowest empty state are means over any states that are degenerate with them. Those within 0.3 eV can differ, since a flatter band nearby can outweigh that state.", "These states are calculated without spin–orbit coupling, which would split Bi 6p and Hg 5d.", "The remaining notes are on the crystal's structure and ground state.", "Without spin–orbit coupling, the gap in r²SCAN of a compound of Pb, Bi or Po can be far wider than the real one, as it is in PbTe and Bi₂Te₃.", "With spin–orbit coupling a gap in r²SCAN is usually too narrow, so it needn't be nearer the real one than the gap without."], "caution": "Some of these results are doubtful; see the notes after them.", "values": {"filled_shells": {"Bi 6s": {"electrons_per_atom": 1.9, "centre_eV": -7.13, "lower_mark_eV": -9.0, "upper_mark_eV": -0.5}, "Bi 6p": {"electrons_per_atom": 1.0, "centre_eV": -3.49, "lower_mark_eV": -5.0, "upper_mark_eV": -1.6}, "Hg 5d": {"electrons_per_atom": 9.9, "centre_eV": -3.93, "lower_mark_eV": -5.3, "upper_mark_eV": -1.4}, "F 2p": {"electrons_per_atom": 5.7, "centre_eV": -2.46, "lower_mark_eV": -4.8, "upper_mark_eV": -0.8}}, "shares_within_0.3_eV_of_the_valence_band_top_percent": {"F 2p": 68, "Hg 5d": 15, "Bi 6s": 14, "Bi 6p": 3, "the rest": 1}, "shares_within_0.3_eV_of_the_conduction_band_bottom_percent": {"F 2p": 20, "Bi 6p": 12, "Hg 5d": 1, "Bi 6s": 1, "the rest": 65}, "shares_of_the_highest_filled_state_percent": {"F 2p": 67, "Bi 6s": 15, "Hg 5d": 15, "Bi 6p": 3, "the rest": 1}, "shares_of_the_lowest_empty_state_percent": {"F 2p": 21, "Bi 6p": 19, "Hg 5d": 1, "the rest": 59}}, "structure": {"cell": {"a": 7.303, "b": 6.898, "c": 8.235, "beta": 95.33}, "sites": [["Bi", "4e", 0, 0.4612, 0.25], ["Hg", "4a", 0, 0, 0], ["F", "4e", 0, 0.1416, 0.25], ["F", "8f", 0.091, 0.3435, 1.0109], ["F", "8f", 0.2161, 0.1489, 0.6648]], "relaxed_in": "r²SCAN", "starting_structure": "a calculated one from the Alexandria database"}, "ground_state": {"method": "r²SCAN", "program": "our DFT code", "energy_above_hull_meV_per_atom": 75, "magnetic_order": "none"}, "notes_on_the_results": {"notes": ["The rest of the states lies in shells that aren't named, such as most elements' outer s, or in no orbital, as between the atoms. At the conduction-band bottom it is so large that the named shells are a poor description. Most metals' empty p shells aren't projected on, so their neighbours' counts and shares take in part of that weight.", "The remaining notes are on the crystal's structure and ground state.", "The crystal's relaxation moved far from the starting structure."]}, "run_times": {"this_property": ["Our DFT code, r²SCAN single point with density of states (14 atoms, 75 k-points, 847-point k-mesh for the density of states): 25 s on 16 vCPUs (Intel Xeon)."]}}